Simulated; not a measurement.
{"formula": "RbUO3Cl", "space_group": "P2_1/m", "property": "orbital make-up of the electronic states", "method": {"name": "r²SCAN, with Löwdin's projections of the states", "program": "our DFT code", "known_error": "In our tests on 61 crystals, our DFT code and VASP agreed within 0.05 eV on a centre and 1 point on a share nine times in ten, but another choice of orbitals often changes a share by 10 to 60% of itself, and typically moves a centre by 0.1 eV, or by 0.3 for an early metal's d and 0.7 for a metal's p."}, "notes": ["Our DFT code projects the states on free atoms' orbitals, made orthogonal by Löwdin's method, and our own script averages over energy, so counts and shares are approximate.", "A shell's centre is the mean energy of the middle 80% of its filled states, over all its element's atoms, and its marks are the means around their 10% and 90% points. Its count includes its share of the bonds, so a formally empty shell has one too.", "What a shell has below the lowest energy that is counted, as in the 2s bands of N, O and F, is left out, so its count can be short.", "Energies are from the valence-band top, and states are counted down to −12 eV, or −17 for Rb 4p. A shell may have gaps between its marks, so its centre is a mean and needn't be a level. Weight in a distant band can pull a mark far out, and the centre too.", "In reality the 5f states of U are much changed by spin–orbit coupling and by correlation, which are left out, so their figures are only a rough guide.", "The shares of the highest filled and the lowest empty state are means over any states that are degenerate with them. Those within 0.3 eV can differ, since a flatter band nearby can outweigh that state.", "The rest of the states lies in shells that aren't named, such as most elements' outer s, or in no orbital, as between the atoms. Most metals' empty p shells aren't projected on, so their neighbours' counts and shares take in part of that weight.", "The d shell of U is wide enough to take in part of the neighbours' states, so its weight in the filled states can be too high.", "These states are calculated without spin–orbit coupling, which would split Rb 4p.", "The remaining notes are on the crystal's structure and ground state.", "Where empty 5f levels set the gap, that in r²SCAN can be far narrower than a hybrid functional's, and we haven't tested it against measurement.", "With spin–orbit coupling a gap in r²SCAN is usually too narrow, so it needn't be nearer the real one than the gap without."], "values": {"filled_shells": {"Rb 4p": {"electrons_per_atom": 6.0, "centre_eV": -8.95, "lower_mark_eV": -9.0, "upper_mark_eV": -8.9}, "U 6d": {"electrons_per_atom": 1.7, "centre_eV": -3.4, "lower_mark_eV": -4.1, "upper_mark_eV": -2.4}, "U 5f": {"electrons_per_atom": 2.6, "centre_eV": -1.99, "lower_mark_eV": -3.2, "upper_mark_eV": -0.7}, "O 2p": {"electrons_per_atom": 4.4, "centre_eV": -2.55, "lower_mark_eV": -3.9, "upper_mark_eV": -0.8}, "Cl 3p": {"electrons_per_atom": 5.5, "centre_eV": -1.67, "lower_mark_eV": -2.7, "upper_mark_eV": -0.9}}, "shares_within_0.3_eV_of_the_valence_band_top_percent": {"O 2p": 70, "U 5f": 20, "Cl 3p": 1, "the rest": 9}, "shares_within_0.3_eV_of_the_conduction_band_bottom_percent": {"U 5f": 97, "Cl 3p": 1, "O 2p": 1}, "shares_of_the_highest_filled_state_percent": {"O 2p": 68, "U 5f": 21, "Cl 3p": 1, "the rest": 9}, "shares_of_the_lowest_empty_state_percent": {"U 5f": 100}}, "structure": {"cell": {"a": 7.4, "b": 4.121, "c": 8.642, "beta": 104.7}, "sites": [["Rb", "2e", 0.1429, 0.25, 0.249], ["U", "2e", 0.3813, 0.25, 0.8252], ["O", "2e", 0.1594, 0.25, 0.8821], ["O", "2e", 0.5517, 0.25, 0.0845], ["O", "2e", 0.5918, 0.25, 0.7542], ["Cl", "2e", 0.78, 0.25, 0.4196]], "relaxed_in": "r²SCAN", "starting_structure": "a measured one from the Crystallography Open Database"}, "ground_state": {"method": "r²SCAN", "program": "our DFT code", "energy_above_hull_meV_per_atom": 0, "magnetic_order": "none"}, "notes_on_the_results": {"notes": ["The highest energy at which Rb 4p holds most of the states is −8.82 eV, and the next band begins 4.35 eV above that."]}, "run_times": {"this_property": ["Our DFT code, r²SCAN single point with density of states (12 atoms, 72 k-points, 784-point k-mesh for the density of states): 25 s on 16 vCPUs (AMD EPYC)."]}}